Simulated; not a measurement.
{"formula": "CoCr(PO4)2", "space_group": "P2_1/m", "property": "electric field gradients and quadrupole couplings", "method": {"name": "r²SCAN+U (U = 2.3 eV on Co and 1 eV on Cr)", "program": "dft", "known_error": "In our tests on 74 crystals, none a known magnet or with a U, 83 quadrupole couplings lay typically 10% from the measured ones, but small ones can be far off, and in four salts with nearly degenerate d orbitals Fe's Mössbauer splittings were mostly 1.6 to 3 times too large."}, "notes": ["The gradients are for atoms at rest. Vzz is the tensor's principal value of largest size. A coupling is the size of eQVzz/h, for the isotope's tabulated quadrupole moment Q (Stone, IAEA, INDC(NDS)-0833, 2021). A site's number counts its element's sites in the structure's order.", "The gradients are those of the magnetic state, whose order, uneven filling of the orbitals or slight distortion can give a site a gradient or an asymmetry that the structure's symmetry forbids. Where it makes a site's atoms differ, the largest is given. An NQR line leaves out the hyperfine field of that order, which would split it.", "The remaining notes are on the crystal's structure and ground state.", "In our tests on oxides, the gap in r²SCAN with a U missed measured ones by 0.5 eV on average, and was about as often too wide as too narrow.", "r²SCAN+U can choose the wrong magnetic order, or give one to a crystal that really has none."], "caution": "Some of these results are doubtful; see the notes after them.", "structure": {"cell": {"a": 4.75, "b": 5.713, "c": 9.666, "beta": 92}, "sites": [["Co", "2e", 0.0478, 0.25, 0.2317], ["Cr", "2e", 0.4454, 0.25, 0.7301], ["P", "2e", 0.6157, 0.25, 0.4118], ["P", "2e", 0.8881, 0.25, 0.9088], ["O", "2e", 0.1996, 0.25, 0.8849], ["O", "2e", 0.2976, 0.25, 0.3824], ["O", "2e", 0.6752, 0.25, 0.566], ["O", "2e", 0.8422, 0.25, 0.0647], ["O", "4f", 0.2406, 0.5392, 0.6617], ["O", "4f", 0.2736, 0.5427, 0.1637]], "relaxed_in": "r²SCAN+U (U = 2.3 eV on Co and 1 eV on Cr)", "starting_structure": "a calculated one from the Alexandria database"}, "values": {"sites": {"Co": {"Vzz_1e21_V_per_m2": 9.74, "asymmetry": 0.15, "Vzz_axis": "towards a neighbouring O", "isotope": "59Co", "quadrupole_coupling_size_MHz": 98.9, "highest_NQR_line_MHz": 21.1}, "Cr": {"Vzz_1e21_V_per_m2": -3.98, "asymmetry": 0.25, "isotope": "53Cr", "quadrupole_coupling_size_MHz": 14.4, "highest_NQR_line_MHz": 7.29}, "P1": {"Vzz_1e21_V_per_m2": -2.46, "asymmetry": 0.31}, "P2": {"Vzz_1e21_V_per_m2": 1.81, "asymmetry": 0.47}, "O1": {"Vzz_1e21_V_per_m2": 9.84, "asymmetry": 0.16, "isotope": "17O", "quadrupole_coupling_size_MHz": 6.09, "highest_NQR_line_MHz": 1.82}, "O2": {"Vzz_1e21_V_per_m2": 9.29, "asymmetry": 0.26, "isotope": "17O", "quadrupole_coupling_size_MHz": 5.75, "highest_NQR_line_MHz": 1.7}, "O3": {"Vzz_1e21_V_per_m2": 9.83, "asymmetry": 0.21, "isotope": "17O", "quadrupole_coupling_size_MHz": 6.08, "highest_NQR_line_MHz": 1.81}, "O4": {"Vzz_1e21_V_per_m2": 9.54, "asymmetry": 0.05, "isotope": "17O", "quadrupole_coupling_size_MHz": 5.9, "highest_NQR_line_MHz": 1.77}, "O5": {"Vzz_1e21_V_per_m2": 8.28, "asymmetry": 1.0, "isotope": "17O", "quadrupole_coupling_size_MHz": 5.13, "highest_NQR_line_MHz": 1.36}, "O6": {"Vzz_1e21_V_per_m2": -8.77, "asymmetry": 0.68, "isotope": "17O", "quadrupole_coupling_size_MHz": 5.43, "highest_NQR_line_MHz": 1.52}}}, "ground_state": {"method": "r²SCAN+U", "program": "dft", "energy_above_hull_meV_per_atom": 36, "magnetic_order": "ferrimagnetic", "kind_of_order_is_decided_in_this_method": false}, "notes_on_the_results": {"notes": ["By Löwdin's projections, Co's d orbitals hold 6.84 electrons, and dxy + dx²−y² − (dxz + dyz)/2 − dz² is +0.67, with z along the axis of Vzz. These counts move charge from anions to cations, so they compare only between sites with like neighbours, and to about 0.03 electron. A positive imbalance makes Vzz more positive, but uneven p orbitals, which aren't counted, often outweigh it.", "Where the asymmetry is near 1, Vzz's sign and axis say little.", "The remaining notes are on the crystal's structure and ground state.", "The magnetic order is undecided, since the lowest states are too close to rank with confidence.", "The gap depends on the order: in r²SCAN+U and on the same k-points, another state, with opposed spins and no net moment, has a gap that is 0.14 eV wider.", "The electrons with a U may settle in several states, and this is the lowest that a search found in this cell."]}, "run_times": {"this_property": ["r²SCAN+U single point with electric field gradients (24 atoms, 168 k-points, spin-polarised): 47 s on 16 vCPUs (AMD EPYC).", "r²SCAN+U single point (24 atoms, 168 k-points, spin-polarised): 57 s on 16 vCPUs (AMD EPYC).", "Together these used 28 vCPU-minutes."]}}